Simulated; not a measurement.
{"formula": "Cs2KScAs2", "space_group": "Ibam", "property": "refractive index and optical absorption", "method": {"name": "r²SCAN+rVV10 by independent particles, moved to HSE06's gap, without excitons, local fields, phonons or spin–orbit coupling", "program": "dft", "known_error": "In our tests on 54 crystals with direct gaps over 1.2 eV, it missed the refractive index measured below the gap by 3% on average, while Abbe numbers were about a quarter too high, and absorption near the edge was often only half the measured."}, "notes": ["The onsets share the error of HSE06's gap. In our tests on 150 semiconductors to which it gave 1 to 4 eV, HSE06 missed the measured gap by 0.3 eV on average, and was up to about 1 eV too narrow in ionic ones.", "The remaining notes are on the crystal's structure and ground state.", "The gap in r²SCAN+rVV10 is typically 20 to 30% too narrow, by our tests."], "caution": "Some of these results are doubtful; see the notes after them.", "structure": {"cell": {"a": 7.619, "b": 16.083, "c": 7.014}, "sites": [["Cs", "8j", 0.2665, 0.3176, 0], ["K", "4a", 0, 0, 0.25], ["Sc", "4b", 0.5, 0, 0.25], ["As", "8j", 0.1888, 0.5897, 0]], "relaxed_in": "r²SCAN+rVV10", "starting_structure": "a guess, made by putting other elements into another crystal's structure, and relaxing or resizing it with learned potentials"}, "values": {"refractive_index_at_long_wavelengths": 2.42, "electronic_permittivity": 5.85, "refractive_index_at_589_nm": 2.83, "refractive_index_at_589_nm_by_polarisation": {"along a": 2.67, "along b": 2.79, "along c": 3.03}, "birefringence_at_long_wavelengths": 0.173, "birefringence_at_589_nm": 0.362, "abbe_number": null, "onset_of_direct_absorption_at_1_per_μm_eV": 1.89, "onset_above_band_gap_eV": 0.02, "onset_of_direct_absorption_at_10_per_μm_eV": 2.63, "direct_absorption_at_589_nm_per_μm": 3.0, "efficiency_of_an_ideal_solar_cell_0.5_μm_thick_by_direct_absorption_percent": 24.2}, "ground_state": {"method": "r²SCAN+rVV10", "program": "dft", "energy_above_hull_meV_per_atom": 0, "magnetic_order": "none"}, "notes_on_the_results": {"notes": ["Every transition is moved up by 0.41 eV, which makes the least direct gap 1.87 eV, as in HSE06. That is also its band gap.", "The transition across r²SCAN+rVV10's least direct gap, at Γ, is allowed: its Kane energy 2|p|²/m is 1.22 eV, as a mean over polarisations (0.00 along a, 0.00 along b and 3.7 along c).", "Some polarisation reaches 1 per μm at 1.87 eV, and at 2.41 eV all of them do, a spread of 0.54 eV. By axis, it is first reached at 2.41 eV along a, 2.25 eV along b and 1.87 eV along c.", "Up to 9 eV, the mean ε₂, smoothed by 0.1 eV, has a peak of 8.2 at 4.1 eV.", "Light of 589 nm lies above the direct gap, so the index there is the real part of a complex one, which we haven't tested and which can change fast with the wavelength. The mean index rises by 0.3441 from 656 to 486 nm, for an Abbe number of 5.3, which doesn't count, since the crystal absorbs at or near those wavelengths.", "Sunlight (AM1.5G) offers 17.9 mA/cm² above the band gap of 1.87 eV, of which a film 500 nm thick on a mirror, with no reflection at its front, absorbs 16.8. With only the radiative loss of a perfect absorber with that gap, a film's efficiency would be 24.2%."]}, "run_times": {"this_property": ["HSE06 single point with band energies (12 atoms, 32 k-points, bands at 3 k-points): 56 s on 16 vCPUs (Intel Xeon).", "r²SCAN+rVV10 single point with independent-particle optics (12 atoms, 48 k-points, 152 bands, k·p interpolation between the k-points): 2.0 min on 4 vCPUs (Intel Xeon).", "r²SCAN+rVV10 single point with independent-particle optics (12 atoms, 48 k-points, 1 k-point for the optics, 31 empty bands): 65 s on 4 vCPUs (Intel Xeon).", "Together these used 27 vCPU-minutes."]}}